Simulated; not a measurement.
{"formula": "C13H18F3NO4", "space_group": "P2_1", "property": "refractive index and optical absorption", "method": {"name": "r²SCAN+rVV10 by independent particles, moved to HSE06's gap, without excitons, local fields, phonons or spin–orbit coupling", "program": "dft", "known_error": "In our tests on three crystals of molecules or rare-gas atoms the refractive index was 6 to 9% too high, partly because their relaxed cells are denser than the measured ones."}, "notes": ["The onsets rest on HSE06's gap, which is too narrow in such crystals, and leave out excitons, which lower a real edge and so take back much of that error, or reverse it. In our two tests, that gap lay 0.3 and 0.4 eV above the measured edge of absorption.", "Coordinates of k are in the reciprocal axes of the conventional cell.", "The remaining notes are on the crystal's structure and ground state.", "In a crystal of molecules, the gap in r²SCAN+rVV10 was typically 35 to 45% narrower than by G₀W₀ in our tests."], "values": {"refractive_index_at_long_wavelengths": 1.59, "electronic_permittivity": 2.54, "refractive_index_at_589_nm": 1.61, "refractive_index_at_589_nm_by_polarisation": {"at 16° from c": 1.58, "at 28° from a": 1.61, "along b": 1.64}, "birefringence_at_long_wavelengths": 0.053, "birefringence_at_589_nm": 0.059, "abbe_number": 50, "onset_of_direct_absorption_at_1_per_μm_eV": 5.39, "onset_above_band_gap_eV": 0.02, "onset_of_direct_absorption_at_10_per_μm_eV": 5.51, "direct_absorption_at_589_nm_per_μm": 0, "efficiency_of_an_ideal_solar_cell_0.5_μm_thick_by_direct_absorption_percent": 0.0}, "structure": {"cell": {"a": 9.437, "b": 5.409, "c": 13.263, "beta": 101.45}, "sites": [["C", "2a", 0.0093, 0, 0.1813], ["C", "2a", 0.0446, 0.2237, 0.254], ["C", "2a", 0.088, 0.7965, 0.7021], ["C", "2a", 0.122, 0.9371, 0.1143], ["C", "2a", 0.1676, 0.0079, 0.4081], ["C", "2a", 0.2447, 0.6194, 0.8463], ["C", "2a", 0.2678, 0.9912, 0.1767], ["C", "2a", 0.286, 0.3785, 0.3488], ["C", "2a", 0.2926, 0.4004, 0.7897], ["C", "2a", 0.2995, -0.0171, 0.4989], ["C", "2a", 0.3192, 0.2218, 0.1832], ["C", "2a", 0.3606, 0.7019, 0.9356], ["C", "2a", 0.4014, 0.3154, 0.2832], ["H", "2a", 0.0059, 0.3334, 0.7754], ["H", "2a", 0.0712, 0.3775, 0.2078], ["H", "2a", 0.0682, 0.9742, 0.6628], ["H", "2a", 0.1005, 0.0594, 0.047], ["H", "2a", 0.1083, 0.6586, 0.6467], ["H", "2a", 0.115, 0.662, 0.0155], ["H", "2a", 0.2105, 0.3412, 0.7245], ["H", "2a", 0.2319, 0.5512, 0.3218], ["H", "2a", 0.2684, 0.3584, 0.1273], ["H", "2a", 0.317, 0.2436, 0.8417], ["H", "2a", 0.3135, 0.855, 0.2346], ["H", "2a", 0.3246, 0.8652, 0.9718], ["H", "2a", 0.3369, 0.4058, 0.429], ["H", "2a", 0.3896, 0.4515, 0.7615], ["H", "2a", 0.3849, 0.5542, 0.9923], ["H", "2a", 0.4588, 0.7461, 0.9078], ["H", "2a", 0.4651, 0.4817, 0.2772], ["H", "2a", 0.4741, 0.1748, 0.3233], ["O", "2a", 0.0718, 0.8536, 0.4037], ["O", "2a", 0.098, 0.6862, 0.0851], ["O", "2a", 0.1218, 0.5564, 0.8902], ["O", "2a", 0.2104, 0.8293, 0.7825], ["N", "2a", 0.1698, 0.1934, 0.3408], ["F", "2a", 0.2895, 0.773, 0.5491], ["F", "2a", 0.3072, 0.1695, 0.5667], ["F", "2a", 0.4267, 0.975, 0.4666]], "relaxed_in": "r²SCAN+rVV10", "starting_structure": "a measured one from the Crystallography Open Database"}, "ground_state": {"method": "r²SCAN+rVV10", "program": "dft", "energy_above_hull_meV_per_atom": 271, "magnetic_order": "none"}, "notes_on_the_results": {"notes": ["Every transition is moved up by 1.07 eV, which makes the least direct gap 5.39 eV, as in HSE06. That is also its band gap, to within 0.02 eV.", "The transition across r²SCAN+rVV10's least direct gap, at a point near k = (0.36, 0.42, −0.29), is weak: its Kane energy 2|p|²/m is 0.05 eV, as a mean over polarisations. That is summed over the 2 transitions within about 0.03 eV of the lowest. The first transition at that point whose mean Kane energy is 1 eV or more lies 0.47 eV higher.", "Up to 12 eV, the mean ε₂, smoothed by 0.1 eV, has peaks of 1.6 at 6.0 eV, 1.4 at 6.7 eV, 0.36 at 7.2 eV and 0.54 at 8.1 eV.", "The remaining notes are on the crystal's structure and ground state.", "Its volume ends 6% smaller than in the measured structure from which it began. The calculation leaves out thermal and zero-point expansion."]}, "run_times": {"this_property": ["HSE06 single point with band energies (78 atoms, 8 k-points, bands at 8 k-points): 74 s on 32 vCPUs (Intel Xeon).", "r²SCAN+rVV10 single point with independent-particle optics (78 atoms, 30 k-points, 292 bands, k·p interpolation between the k-points): 1.7 min on 16 vCPUs (Intel Xeon).", "r²SCAN+rVV10 single point with independent-particle optics (78 atoms, 30 k-points, 1 k-point for the optics, 112 empty bands): 69 s on 16 vCPUs (Intel Xeon).", "Together these used 85 vCPU-minutes."]}}